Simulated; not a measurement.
{"formula": "Y3GeTe2", "space_group": "C2/c", "property": "band gap", "method": {"name": "HSE06, without phonons or spin–orbit coupling, but for the values that name the coupling", "program": "dft", "known_error": "In our tests HSE06 closed several narrow gaps, of up to 0.3 eV, and an optical one of 0.75 eV. A zero can also be false where the real crystal has a lower symmetry."}, "notes": ["The calculation keeps the crystal's symmetry, so it could miss a gap that needs orbitals or charges to order, or atoms to pair."], "values": {"band_gap_eV": 0.0, "band_gap_with_spin_orbit_eV": 0.0}, "structure": {"cell": {"a": 7.504, "b": 12.808, "c": 7.382, "beta": 109.65}, "sites": [["Y", "4c", 0.25, 0.25, 0], ["Y", "8f", 0.2172, 0.0738, 0.4954], ["Ge", "4e", 0, 0.9106, 0.25], ["Te", "4e", 0, 0.2586, 0.25], ["Te", "4e", 0, 0.581, 0.25]], "relaxed_in": "r²SCAN+rVV10", "starting_structure": "a calculated one from the Alexandria database"}, "ground_state": {"method": "r²SCAN+rVV10", "program": "dft", "energy_above_hull_meV_per_atom": 15, "band_gap_eV": 0.0, "band_gap_with_spin_orbit_eV": 0.0, "magnetic_order": "none"}, "notes_on_the_results": {"notes": ["When HSE06 is made self-consistent with spin–orbit coupling, there is still no gap.", "The remaining notes are on the crystal's structure and ground state.", "The crystal lies 15 meV per atom above another structure of this formula, one built by analogy with a form of Ce₃GeTe₂, in space group C2/m."]}, "run_times": {"this_property": ["HSE06 single point with band energies (12 atoms, 60 k-points, bands at 5 k-points): 59 s on 16 vCPUs (Intel Xeon).", "r²SCAN+SOC single point with band energies (12 atoms, 100 k-points, with a search for the band edges over many further k-points): 53 s on 16 vCPUs (Intel Xeon).", "HSE06+SOC single point with band energies (12 atoms, 60 k-points, bands at 5 k-points): 13 min on 16 vCPUs (Intel Xeon).", "r²SCAN single point (12 atoms, 3×3×3 k-mesh): 12 s on 4 vCPUs (Intel Xeon).", "r²SCAN single point (12 atoms, 288 k-points): 25 s on 16 vCPUs (Intel Xeon).", "r²SCAN single point with band energies (12 atoms, 135 k-points, bands at 211 k-points): 27 s on 16 vCPUs (Intel Xeon).", "Together these used 4.2 vCPU-hours."]}}